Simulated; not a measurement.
{"formula": "Ni7CuZn4", "space_group": "P-1", "property": "electric field gradients and quadrupole couplings", "method": {"name": "r²SCAN", "program": "our DFT code", "known_error": "In our tests on 74 crystals, none a known magnet or with a U, 83 quadrupole couplings lay typically 10% from the measured ones, but small ones can be far off, and in four salts with nearly degenerate d orbitals Fe's Mössbauer splittings were mostly 1.6 to 3 times too large."}, "notes": ["The gradients are for atoms at rest. Vzz is the tensor's principal value of largest size. A coupling is the size of eQVzz/h, for the isotope's tabulated quadrupole moment Q (Stone, IAEA, INDC(NDS)-0833, 2021). A site's number counts its element's sites in the structure's order.", "The gradient at Ni1, Ni2, Ni3 and Ni4 is less sure than the known error says. In our repeats of gradients over 0.3 × 10²¹ V/m² that passed our other checks, our DFT code's and VASP's sizes differed by over a quarter at 17 of 48 sites of Ni and 12 of 44 of Ir, against 4% of all others.", "The gradients are those of the magnetic state, whose order, uneven filling of the orbitals or slight distortion can give a site a gradient or an asymmetry that the structure's symmetry forbids. Where it makes a site's atoms differ, the largest is given. An NQR line leaves out the hyperfine field of that order, which would split it."], "caution": "Some of these results are doubtful; see the notes after them.", "structure": {"cell": {"a": 4.38, "b": 5.016, "c": 6.639, "alpha": 78.89, "beta": 71.33, "gamma": 89.72}, "sites": [["Ni", "1a", 0, 0, 0], ["Ni", "2i", 0.1718, 0.4169, 0.3305], ["Ni", "2i", 0.3303, 0.834, 0.6683], ["Ni", "2i", 0.4976, 0.7486, 0.9967], ["Cu", "1c", 0, 0.5, 0], ["Zn", "2i", 0.1733, 0.9217, 0.329], ["Zn", "2i", 0.3276, 0.3364, 0.6701]], "relaxed_in": "r²SCAN", "starting_structure": "a calculated one from the Alexandria database"}, "values": {"sites": {"Ni1": {"Vzz_1e21_V_per_m2": -2.02, "asymmetry": 0.86, "isotope": "61Ni", "quadrupole_coupling_size_MHz": 7.91, "highest_NQR_line_MHz": 4.41}, "Ni2": {"Vzz_1e21_V_per_m2": -1.58, "asymmetry": 0.26, "isotope": "61Ni", "quadrupole_coupling_size_MHz": 6.19, "highest_NQR_line_MHz": 3.13}, "Ni3": {"Vzz_1e21_V_per_m2": -1.41, "asymmetry": 0.46, "isotope": "61Ni", "quadrupole_coupling_size_MHz": 5.54, "highest_NQR_line_MHz": 2.87}, "Ni4": {"Vzz_1e21_V_per_m2": 0.92, "asymmetry": 0.91, "isotope": "61Ni", "quadrupole_coupling_size_MHz": 3.6, "highest_NQR_line_MHz": 2.03}, "Cu": {"Vzz_1e21_V_per_m2": 1.81, "asymmetry": 0.49, "Vzz_axis": "towards a neighbouring Zn", "isotope": "63Cu", "quadrupole_coupling_size_MHz": 9.62, "highest_NQR_line_MHz": 5.0}, "Zn1": {"Vzz_1e21_V_per_m2": 1.37, "asymmetry": 0.95, "isotope": "67Zn", "quadrupole_coupling_size_MHz": 4.03, "highest_NQR_line_MHz": 1.08}, "Zn2": {"Vzz_1e21_V_per_m2": 1.41, "asymmetry": 0.55, "isotope": "67Zn", "quadrupole_coupling_size_MHz": 4.17, "highest_NQR_line_MHz": 1.19}}}, "ground_state": {"method": "r²SCAN", "program": "our DFT code", "energy_above_hull_meV_per_atom": 64, "magnetic_order": "ferromagnetic", "kind_of_order_is_decided_in_this_method": false}, "notes_on_the_results": {"notes": ["By Löwdin's projections, Cu's d orbitals hold 9.75 electrons, and dxy + dx²−y² − (dxz + dyz)/2 − dz² is 0.00, with z along the axis of Vzz. These counts move charge from anions to cations, so they compare only between sites with like neighbours, and to about 0.03 electron. A positive imbalance makes Vzz more positive, but uneven p orbitals, which aren't counted, often outweigh it.", "At Ni1, Ni2, Ni3, Ni4, Zn1 and Zn2, a coarser mesh of k-points may change the gradient by up to a quarter, or by 0.04 × 10²¹ V/m² where it is small.", "Where the asymmetry is near 1, Vzz's sign and axis say little.", "The remaining notes are on the crystal's structure and ground state.", "The magnetic order is undecided, since the lowest states are too close to rank with confidence. DFT often gives a metal weak moments that the real one lacks, so this one's may not be real."]}, "run_times": {"this_property": ["Our DFT code, r²SCAN single point with electric field gradients, 2 runs (12 atoms, spin-polarised): 4.3 min (1,512 k-points) and 7.0 min (700 k-points) on 16 vCPUs.", "Our DFT code, r²SCAN single point (12 atoms, 768 k-points, spin-polarised): 6.0 min on 16 vCPUs (Intel Xeon).", "Together these used 4.6 vCPU-hours."]}}